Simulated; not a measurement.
{"formula": "Hf4NbC4", "space_group": "I4/m", "property": "surface energy and work function", "of": {"face": "(0 0 1)", "termination": "Hf4NbC4, with Hf4NbC4 at 2.31 Å beneath it as cut"}, "method": {"name": "r²SCAN on a slab", "program": "dft", "known_error": "In our r²SCAN tests, work functions were 0.2 eV too low on average and up to 0.7 (37 faces of 16 crystals), and five elements' mean surface energies within 21% of measurement; compounds' are untested."}, "notes": ["The surface stress is rough: in our test on one face of a metal, it went from 0.8 to 1.9 N/m with the mesh and the thickness.", "The cut breaks 22.8 Hf–Hf (3.21 to 3.23 Å), 15.2 Hf–C (2.32 Å) and 15.2 Hf–Nb (3.32 Å) bonds per nm², for the two new faces together.", "The slab is bare and stoichiometric. A learned potential (PET-OMat) chose its cut and starting positions, from which r²SCAN relaxed it. A reconstruction may have been missed, and no other thickness was tried.", "The values leave out spin–orbit coupling."], "structure": {"cell": {"a": 7.261, "c": 4.625}, "sites": [["Hf", "8h", 0.1907, 0.3912, 0], ["Nb", "2a", 0, 0, 0], ["C", "8h", 0.0963, 0.7048, 0]], "relaxed_in": "r²SCAN", "starting_structure": "a calculated one from the Alexandria database", "slab": {"atoms": 45, "thickness_A": 11.6, "surface_cell": {"a": 7.26, "b": 7.26, "gamma": 90.0}}}, "values": {"surface_energy_J_per_m2": 1.87, "work_function_eV": 3.65, "tensile_surface_stress_averaged_over_directions_N_per_m": 3.3, "outer_atoms_move_out_from_slab_middle_A": {"Hf": -0.08, "C": 0.04, "Nb": -0.14}}, "ground_state": {"method": "r²SCAN", "program": "dft", "energy_above_hull_meV_per_atom": 70, "magnetic_order": "none"}, "run_times": {"this_property": ["The learned potential PET-OMat, first guess at the structure, which DFT may not use (9 atoms): 10 s on 4 vCPUs (AMD EPYC).", "The learned potential PET-OMat, screening and relaxations of candidate slabs, 3 runs (at most 112 atoms): from 39 s (1 face) to 3.2 min (14 faces) on 16 vCPUs (AMD EPYC), summing to 5.3 min.", "r²SCAN relaxation in a fixed cell (45 atoms, 25 k-points, cell with vacuum, 6 steps): 58 s on 4 vCPUs (AMD EPYC 9R45).", "r²SCAN relaxation in a fixed cell, 3 runs (cell with vacuum): from 65 s (27 atoms, 49 k-points, 6 steps) to 2.4 min (54 atoms, 35 k-points, 6 steps) on 16 vCPUs (Intel Xeon), summing to 4.7 min.", "r²SCAN single point, 2 runs: 2.4 min (45 atoms, 64 k-points, cell with vacuum) and 6.4 min (9 atoms, 1,856 k-points) on 4 vCPUs (Intel Xeon).", "r²SCAN single point, 6 runs: from 23 s (9 atoms, 1,872 k-points) to 3.0 min (54 atoms, 70 k-points, cell with vacuum) on 16 vCPUs, summing to 8.8 min.", "Together these used 5.7 vCPU-hours.", "These runs were for 4 cuts of its faces together."]}}